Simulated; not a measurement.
{"material": "Ccce AuSn₄(010) on P6/mmm HfB₂(10-11)", "family": "joints between two conductors", "design": {"substrate": "HfB2", "film": "AuSn4", "fit": 1}, "method": "One abrupt interface between two stoichiometric slabs in vacuum, at 0 K, with the film strained to the substrate. Indices are on the axes of each space group's standard setting. Each crystal was relaxed beforehand in r²SCAN+rVV10 in VASP. The learned potential PET-MAD ranked its faces and endings, and with D3 chose the arrangement, and but for magnetic metals and some other magnets set the film's thinning and inner displacements and each slab's far face, which DFT holds as they are. r²SCAN+rVV10 in our DFT code (PAW, 480 eV, dipole correction) relaxed up to 6 Å on each side of the interface, and the same atoms of each slab alone, for up to three pairs of endings. The values are those of the pair with the highest work of separation less the cost of its two cuts, which is the potential's less what the bare slabs gain in DFT.", "check_against_measurements": {"summary": "The works were compared with published values for 30 pairs. The 6 pairs of solid elements, whose values rest on estimated surface energies, were 0.27 J/m² off (root mean square), but the 24 of a metal on a carbide, nitride or boride, mostly measured as liquid drops and then raised by 28% (the median by which the solid metals' calculated surface energies exceed their liquids' measured surface tensions), were 1.3 J/m² too high on average, and their differences hardly beat predicting none (1.15 against 1.26 J/m²). The work functions of 41 faces, nearly all of elements, were 0.31 eV off, and 0.11 eV too low on average. Works between other compounds, and the distance, are unchecked. About a fifth of the library was added after this comparison: most of its magnets, ordered alloys and semimetals, every crystal of over 24 atoms, and those with Pr, Nd or a noble gas.", "properties": {"work of separation": {"bar": "missed, with an error in a change of 1.18 J/m², against a bar of 0.45 and 1.44 for predicting no change", "least_change_taken_as_resolved": "1.45 J/m²"}, "contact potential": {"bar": "missed, with an error in a change of 0.41 eV, against a bar of 0.30 and 0.82 for predicting no change", "least_change_taken_as_resolved": "0.45 eV"}}}, "warnings": ["Nothing tests how far the two crystals would react in time, or whether this interface could be grown. Other faces, endings or oxygen contents can give very different values."], "caution": "Some of these results are doubtful; see the notes after them.", "substrate": {"formula": "HfB2", "space_group": "P6/mmm", "lattice_lengths_A": [3.133, 3.133, 3.475], "face": "(10-11)", "cells_in_the_ending": 1, "outer_planes_before_relaxing": "B, Hf at 0.4 Å, B at 0.7 Å, B at 2.1 Å", "on_the_relaxed_bare_face": "each element's outermost atom lies at a depth of 0.0 Å for B and 0.2 Å for Hf", "bare_work_function_eV": 4.37}, "film": {"formula": "AuSn4", "space_group": "Ccce", "lattice_lengths_A": [6.533, 11.803, 6.516], "face": "(010)", "cells_in_the_ending": 1, "outer_planes_before_relaxing": "Au, Sn₄ at 1.5 Å (the cut goes through a plane of Au₂, and leaves it partly filled, with Au)", "on_the_relaxed_bare_face": "each element's outermost atom lies at a depth of 0.0 Å for Au and 0.7 Å for Sn", "note": "The lattice lengths are the unstrained crystal's, and the bare levels the strained film's.", "bare_work_function_eV": 4.31}, "fit": "1 cell of AuSn₄(010) on 3 of HfB₂(10-11), with [100] along [1-10-1], in 41.4 Å² and 74 atoms; the film is strained by +1.9% and −4.4% in the plane and +2.1% along its normal", "values": {"work_of_separation_J_per_m2": 1.89, "shortest_distance_across_A": 2.33, "contact_potential_eV": -0.06}, "standard_errors": {}, "definitions": {"work_of_separation_J_per_m2": "The energy to part the interface into two relaxed slabs, with the film still strained.", "shortest_distance_across_A": "The shortest distance between an atom of the substrate and one of the film.", "contact_potential_eV": "The film's work function less the substrate's, on the bare faces that join."}, "search": ["the learned potential PET-MAD, with D3's dispersion, relaxed 32 placings, and has a work of separation of 2.30 J/m² for this one", "HfB₂ ends, before relaxing and in one cell of its face, in B, Hf at 0.4 Å, B at 0.7 Å, B at 2.1 Å", "AuSn₄ ends, before relaxing and in one cell of its face, in Au, Sn₄ at 1.5 Å (the cut goes through a plane of Au₂, and leaves it partly filled, with Au)"], "other_endings": [], "bonding": "shortest distance across 2.33 Å (Sn–B, the film's atom first); contacts within 1.17 times their covalent radii and 0.7 Å of both atoms' shortest: Sn–B 7.2 per nm² at 2.33–2.49 Å, Sn–Hf 9.7 per nm² at 3.05–3.47 Å, Au–Hf 2.4 per nm² at 3.10 Å", "structure": {"cell_A": [[-4.699, -4.409, 0.0], [4.699, -4.409, 0.0], [0.0, 0.0, 38.4]], "symbols": "B Hf B B Hf B B Hf B B Hf B B Hf B B Hf B B Hf B B Hf B B Hf B B Hf B B Hf B B Hf B B Hf B B Hf B B Hf B B Hf B B Hf B B Hf B Au Sn Sn Sn Sn Sn Sn Sn Sn Au Au Sn Sn Sn Sn Sn Sn Sn Sn Au", "substrate_atoms": 54, "positions_from_the_learned_potential_A": [[-1.56, -2.13, 7.61], [0.0, -3.98, 7.87], [0.0, -1.51, 8.09], [0.0, -0.36, 9.62], [-1.57, -2.28, 10.01], [-0.0, -4.2, 10.3], [0.0, -3.08, 11.76], [-0.0, -0.59, 12.11], [-1.57, -2.53, 12.45], [3.13, -5.82, 13.88], [0.0, -3.34, 14.23], [-0.0, -0.86, 14.59], [-1.56, -4.15, 16.02], [-1.56, -1.66, 16.34], [0.01, -3.59, 16.72], [0.01, -2.47, 18.17], [-1.56, -4.37, 18.48], [-1.57, -1.89, 18.7], [1.57, -2.13, 7.61], [3.13, -3.98, 7.87], [-1.56, -5.92, 8.09], [-1.57, -4.77, 9.62], [1.57, -2.28, 10.01], [3.13, -4.2, 10.3], [3.13, -3.08, 11.76], [-1.57, -5.0, 12.11], [1.57, -2.53, 12.45], [-3.13, -5.82, 13.88], [3.13, -3.34, 14.23], [-1.56, -5.27, 14.58], [1.57, -4.15, 16.03], [1.57, -1.66, 16.34], [3.12, -3.58, 16.72], [-1.57, -6.87, 18.18], [1.55, -4.37, 18.54], [1.57, -1.88, 18.76], [0.0, -6.54, 7.61], [-3.13, -3.98, 7.87], [1.57, -5.92, 8.09], [1.57, -4.77, 9.62], [-0.0, -6.69, 10.01], [-3.13, -4.2, 10.3], [-3.13, -3.08, 11.76], [1.57, -5.0, 12.11], [0.0, -6.93, 12.45], [-0.0, -5.82, 13.88], [-3.13, -3.34, 14.23], [1.57, -5.27, 14.59], [-0.0, -8.56, 16.02], [0.0, -6.07, 16.35], [-3.13, -3.59, 16.71], [1.57, -6.88, 18.14], [-0.01, -8.78, 18.5], [0.0, -6.32, 18.74], [-3.69, -3.77, 30.79], [-1.12, -3.68, 30.21], [3.15, -3.86, 30.2], [1.09, -1.91, 30.2], [0.93, -5.64, 30.2], [-2.14, -3.76, 27.42], [-0.52, -8.18, 27.42], [1.01, -2.25, 27.28], [1.03, -5.27, 27.28], [-1.33, -1.57, 25.74], [-1.33, -5.97, 25.8], [-3.65, -5.25, 24.15], [1.02, -6.62, 24.14], [-0.48, -3.79, 24.18], [2.62, -3.74, 24.12], [-3.2, -5.21, 21.0], [3.12, -5.82, 20.98], [-0.4, -4.0, 21.27], [0.21, -6.89, 21.05], [2.28, -3.35, 21.39]], "relaxed_positions_A": [[-1.56, -2.13, 7.61], [0.0, -3.98, 7.87], [0.0, -1.51, 8.09], [0.0, -0.36, 9.62], [-1.57, -2.28, 10.01], [-0.0, -4.2, 10.3], [0.0, -3.08, 11.76], [0.0, -0.59, 12.11], [-1.57, -2.53, 12.45], [3.13, -5.82, 13.88], [0.0, -3.34, 14.24], [-0.0, -0.85, 14.59], [-1.57, -4.14, 16.04], [-1.57, -1.65, 16.36], [0.01, -3.58, 16.74], [0.01, -2.46, 18.18], [-1.56, -4.37, 18.51], [-1.57, -1.9, 18.73], [1.57, -2.13, 7.61], [3.13, -3.98, 7.87], [-1.56, -5.92, 8.09], [-1.57, -4.77, 9.62], [1.57, -2.28, 10.01], [3.13, -4.2, 10.3], [3.13, -3.08, 11.76], [-1.57, -5.0, 12.11], [1.57, -2.53, 12.45], [-3.13, -5.82, 13.88], [3.13, -3.34, 14.24], [-1.56, -5.26, 14.59], [1.56, -4.15, 16.05], [1.57, -1.65, 16.36], [3.12, -3.57, 16.75], [-1.58, -6.85, 18.18], [1.55, -4.37, 18.59], [1.56, -1.88, 18.77], [0.0, -6.54, 7.61], [-3.13, -3.98, 7.87], [1.57, -5.92, 8.09], [1.57, -4.77, 9.62], [-0.0, -6.69, 10.01], [-3.13, -4.2, 10.3], [-3.13, -3.08, 11.76], [1.57, -5.0, 12.11], [0.0, -6.93, 12.45], [0.0, -5.82, 13.88], [-3.13, -3.34, 14.24], [1.56, -5.26, 14.59], [-0.01, -8.55, 16.04], [-0.0, -6.07, 16.37], [-3.13, -3.58, 16.73], [1.57, -6.87, 18.16], [-0.01, -8.78, 18.52], [-0.0, -6.33, 18.78], [-3.62, -3.81, 30.92], [-1.05, -3.72, 30.34], [3.22, -3.9, 30.33], [1.16, -1.95, 30.33], [1.0, -5.67, 30.33], [-2.07, -3.8, 27.56], [-0.45, -8.22, 27.55], [1.08, -2.29, 27.41], [1.1, -5.31, 27.42], [-1.26, -1.6, 25.87], [-1.26, -6.01, 25.94], [-3.59, -5.35, 24.25], [1.08, -6.63, 24.31], [-0.35, -3.84, 24.3], [2.75, -3.81, 24.17], [-3.22, -5.26, 21.03], [3.13, -5.83, 21.01], [-0.46, -4.03, 21.4], [0.18, -6.94, 21.11], [2.24, -3.39, 21.44]], "largest_force_eV_per_A": 0.031}, "notes_on_the_results": {"warnings": ["The joined cell has rearranged, moving an atom of Au in AuSn₄ by 2.0 Å, and another search could end elsewhere."]}, "run_times": ["structure search with the learned potential PET-MAD and D3 (74 atoms): 113 s on 16 vCPUs (AMD EPYC).", "r²SCAN+rVV10 relaxation of a slab in our DFT code, 3 runs (20 to 74 atoms): 82 to 504 s each on 16 vCPUs (Intel Xeon).", "r²SCAN+rVV10 single point of a slab in our DFT code, 3 runs (20 to 74 atoms): 43 to 226 s each on 16 vCPUs (Intel Xeon)."]}